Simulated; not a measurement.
{"fragment": "CH3CH2I", "formula": "C2H5I", "covered_by": "PhEt*, 2 in the cell, or 1.3 a nm²", "abbreviations": {"PhEt": "ethylbenzene, C8H10"}, "face": "Ru(0001)", "about": "Part of a network of reactions for the thermal atomic layer deposition of Ru on itself. The slab was cut from the crystal at rev-vdW-DF2's lattice (a = 2.711, c = 4.276 Å), and is 6.4 Å thick, with its lowest 50% of atoms held. In rev-vdW-DF2's tests of this slab with Cl, CO and an adatom, a finer k-mesh than the energies' moved an energy of adsorption by up to 0.01 eV (0.5%), a wider cell (where the site was the same) by 0.01 eV (0.6%), and more held layers by 0.07 eV (3.3%), where the percentages are of those energies' mean size.", "method": "Plane-wave PAW DFT in our DFT code. rev-vdW-DF2 made the structures and vibrations, from starts that learned potentials proposed, and r²SCAN+rVV10, optB88-vdW and RPBE are single points on those structures. optB88-vdW is close kin to rev-vdW-DF2, so their agreement shows little. RPBE has no dispersion, so it binds large fragments too weakly, to the slab and to each other. A star marks what is adsorbed. Energies are electronic, with no zero-point energy unless they say so. PET-MAD ran with D3 dispersion. The slab is Ru100, with its lowest 50 atoms held, in a cell of 1.59 nm² by 25 Å, with a dipole correction. Its k-mesh is 2×2 shifted for structures and 3×3 shifted for energies, which are extrapolated from a Gaussian smearing of 0.2 eV. Each energy had a search for lower electronic states. rev-vdW-DF2's also tested for a magnet, and the other methods have spin only where it found one. In a bond or a structure the slab's atoms are marked (s) and the layer's (l), and z is from the slab's highest atom under the layer alone. Atoms count as bonded within 1.22 times the sum of their covalent radii plus 0.1 Å, and hollows of different stacking aren't told apart. Wavenumbers are with the slab held still, so by the reduced mass the stretch of a bond to one of its atoms is too low, by up to about half where that atom is much the lighter. The layer is held still too, so the stretch of a heavy atom's bond to one of its light atoms can be several times too low. The layer's copies are spectators, and whatever the equation names is added to them. Every structure has that same count, which stay whole on the slab but are arranged anew, and its energy is taken against the layer alone, as its own search arranged it, which needn't be the lowest way. What is added can squeeze the spectators into the rest of a small cell, which can cost more than on a wide face at this coverage. Only a metal atom that is added, bare or in a complex, may bond to spectators, and not if one of its ligands is their like. Any other bond to one counts as another species, and so as another step. Whether such a layer would form, or last at a process's temperature, isn't tested here.", "the_layer_alone_in_rev-vdW-DF2": {"copies_by_their_bonds": {"C to 1 Ru (×5)": 2}}, "known_errors": ["Against 9 binding energies of H, O and small molecules on Ru, Rh and Ir, derived from measurements, the mean absolute error was 0.33 eV (29% of the mean size) in rev-vdW-DF2, 0.49 (43%) in r²SCAN+rVV10, 0.33 (29%) in optB88-vdW and 0.29 (25%) in RPBE. In rev-vdW-DF2, all of them were too strong. RPBE's error is mostly that of NH₃ and two alkanes, which it binds too weakly or not at all. In rev-vdW-DF2, 7 differences between them of over 0.2 eV (0.61 on average) were 25% off, and 100% had the right sign. So rev-vdW-DF2 missed our pass mark (0.2 eV and 25%, with differences under 50% off and 85% right in sign). Trends between faces are barely tested. No measured case had a halogen, a precursor or a large ligand, or was on Mo or a compound.", "That check is of clean faces. Among spectators only two values were checked, water's binding among O on Ru and CO's barrier to burning among O on Rh (with 0.44 of a layer, against the measured 0.5), and the mean absolute error was 0.18 eV (20% of the mean size) in rev-vdW-DF2, 0.33 (37%) in r²SCAN+rVV10, 0.18 (21%) in optB88-vdW and 0.27 (30%) in RPBE. These are too few for a pass.", "A lower arrangement may exist. A fragment that is no step's reactant has seldom had such a start.", "Of 161 random states and tops on covered faces, a search twice as long from another seed found one lower by over 0.1 eV for 29 (18%), by 1.12 eV at most, and only a higher one for 25. It found one for 1 of the 2 that had none.", "In 14 random cases with no spin in the narrower cells, VASP's r²SCAN+rVV10 gave the saddles' heights over their two ends within 0.008 eV of this program's on average (1.0% of their mean size), and 0.04 eV at worst."], "search": "The learned potential PET-MAD relaxed 73 starts, and then 32 changes to the lowest. Another learned potential relaxed the lowest again. DFT relaxed 4 of the proposed structures.", "reaction": "CH3CH2I(g) → CH3CH2I*", "its_energy_eV": {"covered": {"rev-vdW-DF2": -1.23, "r²SCAN+rVV10": -1.41, "optB88-vdW": -1.24, "RPBE": -0.08, "range": "1.33 eV, 134% of their mean size (0.18 eV without RPBE)", "signs": "agree"}, "clean": {"rev-vdW-DF2": -1.43, "r²SCAN+rVV10": -1.64, "optB88-vdW": -1.4, "RPBE": -0.44}}, "rise_from_the_clean_face_eV": {"rev-vdW-DF2": 0.2, "r²SCAN+rVV10": 0.23, "optB88-vdW": 0.16, "RPBE": 0.36, "range": "0.20 eV, 84% of their mean size (0.07 eV without RPBE)", "signs": "agree"}, "in_rev-vdW-DF2": {"bonded": "I to 2 Ru", "bonded_on_the_clean_face": "I to 3 Ru", "bonds_to_the_slab_Å": {"I8–Ru(s)": [2.71, 2.73]}, "own_bonds_Å": {"C1–H2": 1.1, "C1–H3": 1.1, "C1–H4": 1.11, "C1–C5": 1.5, "C5–H6": 1.1, "C5–H7": 1.1, "C5–I8": 2.3}, "bader_charge_e": 0.04, "bader_charges_e": {"C1": 0.02, "H2": -0.0, "H3": 0.01, "H4": 0.01, "C5": -0.15, "H6": 0.05, "H7": 0.03, "I8": 0.07}, "work_function_eV": {"the_layer_alone": 3.92, "with_it": 3.58}, "wavenumbers_cm-1": "47 51 70 85 103 116 218 268 351 697 887 922 1024 1112 1194 1344 1401 1419 1427 2860 2934 2943 2986 3037", "to_the_nearest_spectators_Å": ["I8–H(l) 3.07", "I8–H(l) 3.37"], "structure_Å": "C1 0.00 0.00 3.67; H2 -0.87 0.13 4.33; H3 0.86 0.51 4.14; H4 -0.19 0.51 2.71; C5 0.33 -1.45 3.43; H6 1.17 -1.61 2.74; H7 0.43 -2.06 4.33; I8 -1.38 -2.48 2.30; Ru(s) -0.57 -3.62 -0.04; Ru(s) -1.93 -1.26 -0.05; H(l) -4.00 -4.03 2.65; H(l) -2.64 0.64 2.54"}, "notes": ["Some of the clean face's values are from a cell of another width."], "run_times": ["a search for a fragment's layers with the learned potential PET-MAD (208 atoms): 3,954 s on 16 vCPUs (AMD EPYC).", "anneals by molecular dynamics, and relaxations with a learned potential, and not DFT (136 atoms): 114 s on one shared H100.", "relaxations with a learned potential, and not DFT, 2 runs (136 to 144 atoms): 1 to 2 s each on one shared H100.", "rev-vdW-DF2 relaxation of a slab in our DFT code, 8 runs (136 to 144 atoms): 252 to 848 s each on 16 vCPUs (AMD EPYC, Intel Xeon).", "rev-vdW-DF2 single point on a slab in our DFT code, with a search for lower electronic states, 4 runs (136 to 144 atoms): 80 to 2,476 s each on 16 vCPUs (AMD EPYC, Intel Xeon).", "a search for a fragment's poses with the learned potential PET-MAD (108 atoms): 499 s on 16 vCPUs (AMD EPYC).", "a search for a fragment's poses among spectators with the learned potential PET-MAD (144 atoms): 628 s on 16 vCPUs (Intel Xeon).", "r²SCAN+rVV10 single point on a slab in our DFT code, with a search for lower electronic states, 2 runs (136 to 144 atoms): 424 to 437 s each on 16 vCPUs (AMD EPYC).", "optB88-vdW single point on a slab in our DFT code, with a search for lower electronic states, 2 runs (136 to 144 atoms): 120 to 411 s each on 16 vCPUs (AMD EPYC, Intel Xeon).", "RPBE single point on a slab in our DFT code, with a search for lower electronic states, 2 runs (136 to 144 atoms): 109 to 284 s each on 16 vCPUs (AMD EPYC, Intel Xeon).", "rev-vdW-DF2 force constants of an adsorbate by finite differences in our DFT code, 2 runs (144 atoms): 946 to 1,472 s each on 16 vCPUs (AMD EPYC, Intel Xeon)."]}